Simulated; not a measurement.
{"formula": "NaGaO2", "space_group": "Pna2_1", "property": "point defect", "of": {"defect": "Yb on Na's site"}, "method": {"name": "HSE06 supercell at one k-point, with the atoms held where r²SCAN left them after a search in PBEsol, and corrected for its size", "program": "VASP 6.6.1, with our DFT code for the band gap and the permittivities, and pydefect 0.10.1 for the correction", "known_error": "Levels of a 4f shell weren't checked against measurement, but in r²SCAN Eu's lay 1.1 and 2.9 eV nearer the valence band, in two crystals, than an empirical model of spectra puts them."}, "notes": ["Charges from +2 to −1 were calculated, in a supercell of 64 atoms whose images lie 10.5 Å apart. There, at one mean-value k-point, away from Γ, VASP relaxed 13 defect structures with PBEsol, and then, with r²SCAN, the best at each charge that the defect held. A relaxation stops, often at its first step in the second functional, once it is predicted to gain under 4 meV more in the first or 8 meV in the second, and that gain is counted. One that runs out of steps may have up to 50 meV left. The size correction (after Kumagai and Oba) uses a static permittivity of 5.3 to 6.8 by axis.", "VASP then ran HSE06 on four of the defect's structures and on the perfect cell, with the atoms held. Those are the states that were stable in r²SCAN or might become so, with any other spin that lay lowest in PBEsol but that neither of the two could hold, and the hybrid hasn't tested any other charge. The valence-band top is the perfect cell's highest level, moved by r²SCAN's step from its k-point to the true top, and the gap of 4.7 eV is HSE06's by our DFT code.", "Only the nearest neighbours are listed, so longer bonds may be left out.", "The remaining notes are on the crystal's structure and ground state.", "The gap in r²SCAN is typically 20 to 30% too narrow, by our tests."], "caution": "Some of these results are doubtful; see the notes after them.", "values": {"host_band_gap_eV": 4.66, "stable_charges": [2, 1, 0], "further_charges_may_be_stable": true, "transition_levels": [{"charges": "+2/+1", "above_valence_band_eV": 3.08, "below_conduction_band_eV": 1.58}, {"charges": "+1/0", "above_valence_band_eV": null, "below_conduction_band_eV": null}]}, "structure": {"cell": {"a": 5.516, "b": 7.189, "c": 5.284}, "sites": [["Na", "4a", 0.0673, 0.1225, 0], ["Ga", "4a", 0.0639, 0.6262, 0.0159], ["O", "4a", 0.0398, 0.5888, 0.3617], ["O", "4a", 0.1124, 0.1632, 0.4353]], "relaxed_in": "r²SCAN", "starting_structure": "a measured one from the Crystallography Open Database"}, "ground_state": {"method": "r²SCAN", "program": "our DFT code", "energy_above_hull_meV_per_atom": 0, "magnetic_order": "none"}, "notes_on_the_results": {"notes": ["As the Fermi level rises through the gap, the defect's charge goes from +2 to +1, then 0. (+2/+1) lies 3.08 eV above the valence-band top and 1.58 eV below the conduction-band bottom. (+1/0) isn't settled: at a charge of 0, not every starting structure settled in the search for a distortion that traps its electron. It isn't known whether the defect can turn negative.", "Counting from the valence-band top, the study from r²SCAN's energies, in the same gap, has (+2/+1) at 2.49 eV; (+1/0) not settled.", "At a charge of +1, it has 5 O at 2.24 to 2.69 Å, where Na had 4 O at 2.28 to 2.33 Å. At a charge of +2, with one unpaired electron and 99% of the atoms' spin on one Yb, it has 5 O at 2.17 to 2.44 Å, where Na had 4 O at 2.28 to 2.33 Å.", "In HSE06 some of the charge is in a band at a charge of 0 and −1, so those are left out.", "At a charge of +2 at least one starting structure didn't settle, or rearranged the whole cell, and is left out. Where Yb has a partly filled d or f shell, its levels are less sure, since its structures and spins come from semilocal functionals, and a hybrid too can misplace such a shell. Spin–orbit coupling is left out, though it is strong in the f shell of Yb.", "These further numbers aren't settled. A state at a charge of 0 isn't counted, since some of the charge is in a band. If it is counted, then by HSE06's own states, at +2, +1, 0 and −1, (+1/0) lies 0.17 eV inside the conduction band. The energy of so spread an electron depends on the cell. At its one k-point, the perfect crystal's lowest empty level lies 0.65 eV above the conduction-band bottom, and the electron gains up to 0.16 eV by exchange with itself.", "HSE06 often makes so wide a gap too narrow, by a few tenths of an eV or, in the widest, by over 2 eV, so levels may lie further from one edge or both than is given, and one just inside the true gap may be missed."]}, "run_times": {"this_property": ["Our DFT code, r²SCAN single point (16 atoms, 48 k-points): 7 s on 4 vCPUs (AMD EPYC).", "Our DFT code, HSE06 single point with band energies (16 atoms, 36 k-points, bands at 1 k-point): 28 s on 16 vCPUs (Intel Xeon).", "Our DFT code, r²SCAN single point with band energies (16 atoms, 96 k-points, bands at 4 k-points): 17 s on 4 vCPUs (Intel Xeon 6975P-C).", "Our DFT code, r²SCAN DFPT Γ-point phonons, permittivity and Born charges with their ground state (16 atoms, 48 k-points, further k-points of its own for the field's response): 1.7 min on 4 vCPUs (Intel Xeon 6975P-C).", "pydefect, finite-size charge corrections, 16 runs: 2 to 3 s each on 4 vCPUs, summing to 34 s.", "Its runs, timed or not, include those on the perfect crystal, and the semilocal search for the defect's structures."]}}